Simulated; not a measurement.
{"formula": "Ta4V2C3S3", "space_group": "C2/c", "property": "electric field gradients and quadrupole couplings", "method": {"name": "r²SCAN", "program": "dft", "known_error": "In our tests on 74 crystals, none a known magnet or with a U, 83 quadrupole couplings lay typically 10% from the measured ones, but small ones can be far off, and in four salts with nearly degenerate d orbitals Fe's Mössbauer splittings were mostly 1.6 to 3 times too large."}, "notes": ["The gradients are for atoms at rest. Vzz is the tensor's principal value of largest size. A coupling is the size of eQVzz/h, for the isotope's tabulated quadrupole moment Q (Stone, IAEA, INDC(NDS)-0833, 2021). A site's number counts its element's sites in the structure's order.", "Spin–orbit coupling is left out, which can move the gradients at and beside Ta. In our tests it moved some heavy elements' by next to nothing, and Bi's in Bi₂Se₃ by over half.", "The gradients are those of the magnetic state, whose order, uneven filling of the orbitals or slight distortion can give a site a gradient or an asymmetry that the structure's symmetry forbids. Where it makes a site's atoms differ, the largest is given. An NQR line leaves out the hyperfine field of that order, which would split it.", "The remaining notes are on the crystal's structure and ground state.", "r²SCAN can give a metal moments that are too large, or that the real one lacks, and can choose the wrong order."], "caution": "Some of these results are doubtful; see the notes after them.", "structure": {"cell": {"a": 9.786, "b": 5.656, "c": 11.772, "beta": 106.09}, "sites": [["Ta", "8f", 0.1147, 0.0881, 0.0957], ["Ta", "8f", 0.221, 0.0825, 0.4043], ["V", "8f", 0.0512, 0.4193, 0.9095], ["C", "4c", 0.25, 0.25, 0], ["C", "8f", 0.0822, 0.2523, 0.5], ["S", "4e", 0, 0.9046, 0.25], ["S", "8f", 0.16, 0.4233, 0.25]], "relaxed_in": "r²SCAN", "starting_structure": "a calculated one from the Open Quantum Materials Database"}, "values": {"sites": {"Ta1": {"Vzz_1e21_V_per_m2": 5.37, "asymmetry": 0.23, "isotope": "181Ta", "quadrupole_coupling_size_MHz": 412, "highest_NQR_line_MHz": 87.7}, "Ta2": {"Vzz_1e21_V_per_m2": 5.27, "asymmetry": 0.25, "isotope": "181Ta", "quadrupole_coupling_size_MHz": 404, "highest_NQR_line_MHz": 86.0}, "V": {"Vzz_1e21_V_per_m2": 0.64, "asymmetry": 0.13, "Vzz_axis": "towards a neighbouring C", "isotope": "51V", "quadrupole_coupling_size_MHz": 0.809, "highest_NQR_line_MHz": 0.173}, "C1": {"Vzz_1e21_V_per_m2": 0.81, "asymmetry": 0.21}, "C2": {"Vzz_1e21_V_per_m2": -0.65, "asymmetry": 0.82}, "S1": {"Vzz_1e21_V_per_m2": 3.74, "asymmetry": 0.44, "isotope": "33S", "quadrupole_coupling_size_MHz": 6.27, "highest_NQR_line_MHz": 3.24}, "S2": {"Vzz_1e21_V_per_m2": 3.9, "asymmetry": 0.49, "isotope": "33S", "quadrupole_coupling_size_MHz": 6.54, "highest_NQR_line_MHz": 3.4}}}, "ground_state": {"method": "r²SCAN", "program": "dft", "energy_above_hull_meV_per_atom": 147, "magnetic_order": "antiferromagnetic"}, "notes_on_the_results": {"notes": ["At V, a coarser mesh of k-points changes the gradient by 5%.", "Among the atoms of V, Vzz lies along 2 different directions.", "By Löwdin's projections, V's d orbitals hold 3.87 electrons, and dxy + dx²−y² − (dxz + dyz)/2 − dz² is +0.03, with z along the axis of Vzz. These counts move charge from anions to cations, so they compare only between sites with like neighbours, and to about 0.03 electron. A positive imbalance makes Vzz more positive, but uneven p orbitals, which aren't counted, often outweigh it.", "At Ta1, Ta2, C1, C2, S1 and S2, a coarser mesh of k-points may change the gradient by up to a quarter, or by 0.04 × 10²¹ V/m² where it is small.", "Where the asymmetry is near 1, Vzz's sign and axis say little."]}, "run_times": {"this_property": ["r²SCAN single point with electric field gradients, 2 runs (24 atoms, spin-polarised): 5.2 min (288 k-points) and 11 min (605 k-points) on 16 vCPUs (Intel Xeon).", "r²SCAN single point (24 atoms, 288 k-points, spin-polarised): 3.8 min on 16 vCPUs (Intel Xeon).", "Together these used 5.3 vCPU-hours."]}}